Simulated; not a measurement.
{"formula": "Cd4OS3", "space_group": "Pmn2_1", "property": "phonon spectrum", "method": {"name": "harmonic phonons by finite displacements in r²SCAN", "program": "The DFT code for the forces and phonopy 4.13 for the interpolation, with our own scripts for the force constants and sums", "known_error": "In our tests of r²SCAN on insulators without moments, the highest optical frequency at Γ, without any longitudinal shift, was typically 1.3% from the measured one (91 crystals) and the entropy at 298 K 1.2% (62), with nine in ten within about 6 and 4%, but one soft polar mode was 30% too low."}, "notes": ["The force constants are from frozen waves at 8 distinct wavevectors, on a superlattice that is at least 13 Å across.", "The LO–TO splitting is from Born charges and ε∞ found by perturbation theory with r²SCAN.", "The optical frequencies at Γ are without the shift of the longitudinal modes.", "The sums over the modes are given whether or not the crystal survives to each temperature, and leave out anharmonicity and thermal expansion.", "An instability between the calculated wavevectors could be missed, as could a weak one to a uniform strain.", "The Debye temperature is that of a Debye spectrum with the same mean frequency, and can lie far from the usual one, which rests on the sound waves.", "The dispersion's lines are in the reciprocal axes of the conventional cell, and run from Γ up to the wave that doubles the primitive cell. A point with * is interpolated, which is least sure for the lowest branches, and can make a real mode imaginary. At ζ = 0 the longitudinal modes have their shift for that direction.", "Wavevectors q are in the reciprocal axes of the conventional cell.", "The remaining notes are on the crystal's structure and ground state.", "The gap of an oxide of Zn, Cd, In or tetravalent Sn in r²SCAN is often half the real one."], "values": {"has_imaginary_modes": false, "highest_frequency_cm-1": 433, "optical_frequencies_at_gamma_cm-1": [41, 43, 43, 54, 60, 61, 62, 63, 71, 80, 81, 81, 83, 87, 117, 123, 129, 131, 136, 151, 166, 226, 232, 233, 242, 244, 246, 250, 257, 261, 269, 276, 279, 282, 282, 286, 290, 290, 298, 397, 398, 401, 407, 407, 409], "highest_longitudinal_frequency_at_gamma_cm-1": 433, "frequencies_at_zone_boundary_cm-1": {"q = (0, 1/2, 0)": [28, 31, 38, 40, 46, 46, 51, 52, 57, 59, 68, 73, 80, 81, 82, 84, 95, 96, 124, 129, 130, 137, 155, 162, 228, 233, 240, 241, 248, 251, 253, 257, 271, 273, 276, 280, 281, 284, 289, 294, 294, 299, 399, 401, 403, 403, 408, 430], "q = (0, 0, 1/2)": [34, 34, 34, 34, 44, 44, 46, 46, 56, 56, 60, 60, 75, 75, 78, 78, 104, 104, 135, 135, 138, 138, 162, 162, 235, 235, 239, 239, 250, 250, 257, 257, 269, 269, 276, 276, 280, 280, 293, 293, 297, 297, 399, 399, 400, 400, 420, 420], "q = (1/2, 0, 0)": [35, 35, 36, 36, 53, 53, 67, 67, 69, 69, 74, 74, 80, 80, 82, 82, 88, 88, 121, 121, 131, 131, 157, 157, 232, 232, 239, 239, 262, 262, 268, 268, 268, 268, 272, 272, 283, 283, 291, 291, 294, 294, 399, 399, 408, 408, 422, 422], "q = (1/2, 0, 1/2)": [39, 39, 46, 46, 47, 47, 53, 53, 56, 56, 69, 69, 78, 78, 84, 84, 111, 111, 119, 119, 134, 134, 160, 160, 240, 240, 242, 242, 252, 252, 262, 262, 272, 272, 273, 273, 282, 282, 291, 291, 296, 296, 399, 399, 403, 403, 422, 422], "q = (0, 1/2, 1/2)": [42, 42, 46, 46, 47, 47, 48, 48, 52, 52, 62, 62, 64, 64, 74, 74, 119, 119, 123, 123, 144, 144, 159, 159, 243, 243, 248, 248, 249, 249, 257, 257, 258, 258, 276, 276, 282, 282, 289, 289, 299, 299, 397, 397, 403, 403, 420, 420], "q = (1/2, 1/2, 0)": [44, 44, 48, 48, 49, 49, 52, 52, 62, 62, 73, 73, 83, 83, 87, 87, 107, 107, 113, 113, 125, 125, 156, 156, 234, 234, 243, 243, 252, 252, 259, 259, 272, 272, 280, 280, 284, 284, 288, 288, 294, 294, 399, 399, 405, 405, 422, 422], "q = (1/2, 1/2, 1/2)": [47, 47, 47, 47, 49, 49, 56, 56, 58, 58, 64, 64, 72, 72, 73, 73, 124, 124, 129, 129, 133, 133, 150, 150, 244, 244, 246, 246, 253, 253, 259, 259, 265, 265, 278, 278, 283, 283, 286, 286, 298, 298, 402, 402, 406, 406, 415, 415]}, "dispersion_cm-1": {"(ζ, 0, 0)": {"ζ = 0": [0, 0, 0, 41, 43, 43, 54, 60, 61, 62, 63, 71, 80, 81, 81, 83, 87, 117, 123, 129, 131, 136, 151, 166, 226, 233, 242, 244, 246, 250, 257, 261, 269, 276, 277, 282, 282, 286, 286, 290, 290, 299, 398, 401, 407, 407, 409, 426], "ζ = 1/4*": [18, 18, 42, 47, 48, 52, 53, 58, 63, 63, 67, 72, 77, 81, 82, 86, 86, 106, 122, 126, 130, 135, 152, 163, 227, 235, 239, 243, 252, 256, 261, 263, 269, 270, 276, 280, 284, 284, 289, 291, 291, 297, 398, 400, 407, 408, 413, 426], "ζ = 1/2": [35, 35, 36, 36, 53, 53, 67, 67, 69, 69, 74, 74, 80, 80, 82, 82, 88, 88, 121, 121, 131, 131, 157, 157, 232, 232, 239, 239, 262, 262, 268, 268, 268, 268, 272, 272, 283, 283, 291, 291, 294, 294, 399, 399, 408, 408, 422, 422]}, "(0, ζ, 0)": {"ζ = 0": [0, 0, 0, 41, 43, 43, 54, 60, 61, 62, 63, 71, 80, 81, 81, 83, 87, 117, 123, 129, 131, 137, 151, 166, 226, 232, 242, 244, 245, 250, 257, 261, 269, 276, 278, 279, 282, 286, 286, 290, 295, 299, 397, 398, 404, 407, 407, 433], "ζ = 1/4*": [19, 20, 39, 46, 47, 51, 53, 55, 59, 61, 61, 64, 74, 75, 82, 83, 87, 120, 123, 128, 132, 133, 152, 165, 227, 234, 243, 244, 244, 250, 252, 263, 269, 273, 276, 280, 282, 284, 288, 291, 295, 299, 397, 400, 404, 405, 408, 432], "ζ = 1/2": [28, 31, 38, 40, 46, 46, 51, 52, 57, 59, 68, 73, 80, 81, 82, 84, 95, 96, 124, 129, 130, 137, 155, 162, 228, 233, 240, 241, 248, 251, 253, 257, 271, 273, 276, 280, 281, 284, 289, 294, 294, 299, 399, 401, 403, 403, 408, 430]}, "(0, 0, ζ)": {"ζ = 0": [0, 0, 0, 41, 43, 43, 54, 60, 61, 62, 63, 71, 80, 81, 81, 83, 87, 117, 123, 129, 131, 136, 151, 166, 232, 233, 242, 244, 246, 250, 257, 261, 269, 275, 279, 282, 282, 283, 286, 290, 291, 299, 397, 401, 401, 407, 409, 432], "ζ = 1/4*": [20, 21, 39, 41, 45, 51, 53, 54, 55, 57, 58, 66, 75, 75, 78, 81, 81, 126, 129, 134, 134, 136, 154, 166, 233, 235, 239, 243, 248, 250, 257, 264, 267, 268, 277, 280, 281, 281, 290, 292, 293, 299, 397, 400, 402, 404, 411, 428], "ζ = 1/2": [34, 34, 34, 34, 44, 44, 46, 46, 56, 56, 60, 60, 75, 75, 78, 78, 104, 104, 135, 135, 138, 138, 162, 162, 235, 235, 239, 239, 250, 250, 257, 257, 269, 269, 276, 276, 280, 280, 293, 293, 297, 297, 399, 399, 400, 400, 420, 420]}}, "density_of_states": {"bin_width_cm-1": 25, "percent_of_modes": [1, 11, 16, 7, 4, 7, 4, 0, 0, 9, 13, 15, 0, 0, 0, 3, 9, 1]}, "mean_frequency_cm-1": 192, "mean_frequency_by_element_cm-1": {"Cd": 103, "O": 387, "S": 246}, "debye_temperature_of_the_mean_frequency_K": 369, "widest_gap_cm-1": 97, "branch_groups": [{"branches": 24, "range_cm-1": [0, 166], "kinetic_energy_percent": {"Cd": 90}}, {"branches": 18, "range_cm-1": [226, 300], "kinetic_energy_percent": {"S": 88, "Cd": 12}}, {"branches": 6, "range_cm-1": [397, 433], "kinetic_energy_percent": {"O": 93}}], "zero_point_energy_meV_per_atom": 35.7, "vibrational_free_energy_meV_per_atom": {"50 K": 35, "100 K": 29, "200 K": 9, "298 K": -22, "600 K": -159, "1000 K": -400}, "vibrational_entropy_J_per_K_mol_atoms": {"50 K": 6.0, "100 K": 13.7, "200 K": 26.0, "298 K": 34.6, "600 K": 51.2, "1000 K": 63.7}, "isochoric_heat_capacity_J_per_K_mol_atoms": {"50 K": 8.4, "100 K": 14.4, "200 K": 20.6, "298 K": 22.7, "600 K": 24.3, "1000 K": 24.7}, "isochoric_specific_heat_at_298_K_J_per_g_K": 0.323, "mean_on_site_force_constant_N_per_m": {"Cd": 104, "O": 147, "S": 123}, "rms_displacement_along_one_axis_at_298_K_Å": {"Cd": 0.131, "O": 0.112, "S": 0.12}, "rms_displacement_along_one_axis_at_0_K_Å": {"Cd": 0.046, "O": 0.059, "S": 0.054}, "rms_displacement_by_axis_at_298_K_Å": {"Cd": {"a": 0.128, "b": 0.129, "c": 0.136}, "O": {"a": 0.109, "b": 0.111, "c": 0.116}, "S": {"a": 0.118, "b": 0.119, "c": 0.124}}}, "structure": {"cell": {"a": 8.03, "b": 6.96, "c": 6.507}, "sites": [["Cd", "2a", 0, 0.1262, 0], ["Cd", "2a", 0, 0.8214, 0.4485], ["Cd", "4b", 0.2285, 0.6793, 0.0023], ["O", "2a", 0, 0.8263, 0.1096], ["S", "2a", 0, 0.1543, 0.6091], ["S", "4b", 0.2465, 0.3294, 0.1117]], "relaxed_in": "r²SCAN", "starting_structure": "a calculated one from the Alexandria database"}, "ground_state": {"method": "r²SCAN", "program": "dft", "energy_above_hull_meV_per_atom": 37, "magnetic_order": "none"}, "notes_on_the_results": {"notes": ["The zone's boundary is listed only where a wave doubles the cell. The softest mode there has 82% of its kinetic energy on Cd and 16% on S, and moves the atoms mostly along a."]}, "run_times": {"this_property": ["r²SCAN single point (16 atoms, 64 k-points): 41 s on 4 vCPUs (AMD EPYC).", "r²SCAN single point, 123 runs: from 9 s (16 atoms, 64 k-points) to 43 s (32 atoms, 32 k-points) on 16 vCPUs (AMD EPYC), summing to 58 min.", "r²SCAN DFPT permittivity and Born charges with their ground state (16 atoms, 72 k-points, 336-point k-mesh for the density and further k-points of its own for the field's response): 5.5 min on 16 vCPUs (AMD EPYC).", "phonopy, phonon spectrum and thermal properties from given force constants (16 atoms): 4 s on 4 vCPUs (Intel Xeon).", "phonopy, phonon density of states from given force constants (16 atoms): 2 s on 4 vCPUs (Intel Xeon).", "phonopy, phonon dispersion from given force constants (16 atoms): 2 s on 4 vCPUs (Intel Xeon).", "Together these used 17 vCPU-hours."]}}